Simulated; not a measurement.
{"formula": "BaPt2Ga2", "space_group": "P2_1/c", "property": "surface energy and work function", "of": {"face": "(1 1 0)", "termination": "Ba, with BaGa at 0.15 Å beneath it as cut"}, "method": {"name": "r²SCAN on a slab", "program": "dft", "known_error": "In our r²SCAN tests, work functions were 0.2 eV too low on average and up to 0.7 (37 faces of 16 crystals), and five elements' mean surface energies within 21% of measurement; compounds' are untested."}, "notes": ["The surface stress is rough: in our test on one face of a metal, it went from 0.8 to 1.9 N/m with the mesh and the thickness.", "The cut breaks 13.6 Ba–Ga (3.48 to 3.83 Å), 8.0 Ba–Pt (3.58 to 3.88 Å), 4.5 Pt–Ga (2.44 to 2.47 Å), 1.1 Ba–Ba (4.22 Å), 1.1 Ga–Ga (2.71 Å) and 1.1 Pt–Pt (2.94 Å) bonds per nm², for the two new faces together.", "The slab is bare and stoichiometric. A learned potential (PET-OMat) chose its cut and starting positions, from which r²SCAN relaxed it. A reconstruction may have been missed, and no other thickness was tried.", "The values leave out spin–orbit coupling."], "caution": "The crystal's structure or ground state is in some doubt; see the notes after the results.", "values": {"surface_energy_J_per_m2": 0.78, "work_function_eV": 2.64, "tensile_surface_stress_averaged_over_directions_N_per_m": 0.1, "outer_atoms_move_out_from_slab_middle_A": {"Ba": -0.07}}, "structure": {"cell": {"a": 8.483, "b": 6.612, "c": 8.208, "beta": 95.76}, "sites": [["Ba", "4e", 0.2333, 0.1097, 0.0007], ["Pt", "4e", 0.145, 0.6711, 0.1747], ["Pt", "4e", 0.3727, 0.5981, 0.8936], ["Ga", "4e", 0.074, 0.5755, 0.8741], ["Ga", "4e", 0.4414, 0.6536, 0.1914]], "relaxed_in": "r²SCAN", "starting_structure": "a calculated one from the Materials Project", "slab": {"atoms": 40, "thickness_A": 10.4, "surface_cell": {"a": 8.21, "b": 10.75, "gamma": 94.5}}}, "ground_state": {"method": "r²SCAN", "program": "dft", "energy_above_hull_meV_per_atom": 0, "magnetic_order": "none"}, "notes_on_the_results": {"notes": ["The remaining notes are on the crystal's structure and ground state.", "Learned potentials relaxed some other structures of this formula and put them higher, and DFT didn't calculate them, so one may still be lower."]}, "run_times": {"this_property": ["The learned potential PET-OMat, first guess at the structure, which DFT may not use (20 atoms): 12 s on 4 vCPUs (AMD EPYC).", "The learned potential PET-OMat, screening and relaxations of candidate slabs, 3 runs (at most 112 atoms): from 69 s (1 face) to 4.9 min (15 faces) on 16 vCPUs, summing to 7.2 min.", "r²SCAN relaxation in a fixed cell (40 atoms, 20 k-points, cell with vacuum, 6 steps): 84 s on 16 vCPUs (AMD EPYC).", "r²SCAN single point, 7 runs: from 62 s to 2.6 min (both of those: 40 atoms, 63 k-points, cell with vacuum) on 16 vCPUs (Intel Xeon), summing to 12 min.", "r²SCAN relaxation in a fixed cell, 3 runs (40 atoms, 30 k-points, cell with vacuum, 5 steps): 1.7 to 2.0 min each on 16 vCPUs (Intel Xeon), summing to 5.5 min.", "Together these used 7.0 vCPU-hours.", "These runs were for 4 cuts of its faces together."]}}